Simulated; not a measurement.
{"formula": "MnPdS2", "space_group": "R-3m", "property": "band gap", "method": {"name": "HSE06, without phonons or spin–orbit coupling", "program": "dft", "known_error": "In our tests HSE06 left no gap in two magnets that are measured to have one of about 1 eV or more."}, "notes": ["The calculation keeps the crystal's symmetry, so it could miss a gap that needs orbitals or charges to order, or atoms to pair.", "The remaining notes are on the crystal's structure and ground state.", "Without a U, r²SCAN can turn an insulating sulfide or selenide with moments into a metal, as r²SCAN did GaV₄S₈ in our tests, though most such metals had no gap in HSE06 either.", "r²SCAN can give a metal moments that are too large, or that the real one lacks, and can choose the wrong order."], "structure": {"cell": {"a": 3.365, "c": 21.648}, "sites": [["Mn", "3a", 0, 0, 0], ["Pd", "3b", 0, 0, 0.5], ["S", "6c", 0, 0, 0.395]], "relaxed_in": "r²SCAN", "starting_structure": "a calculated one from the Alexandria database"}, "values": {"band_gap_eV": 0.0}, "ground_state": {"method": "r²SCAN", "program": "dft", "energy_above_hull_meV_per_atom": 214, "band_gap_eV": 0.0, "magnetic_order": "antiferromagnetic"}, "run_times": {"this_property": ["HSE06 single point with band energies, 2 runs (8 atoms, 128 k-points, bands at 7 k-points, spin-polarised): 72 s each on 16 vCPUs (AMD EPYC).", "PBEsol+U single point, 6 runs (8 atoms, 25 k-points, spin-polarised): 7 to 8 s each on 4 vCPUs (AMD EPYC), summing to 45 s.", "PBEsol+U search for the lowest filling of the orbitals (8 atoms, 25 k-points, spin-polarised, light settings): 24 s on 4 vCPUs (AMD EPYC).", "Together these used 43 vCPU-minutes."]}}